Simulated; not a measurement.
{"formula": "La2AlGe", "space_group": "Amm2", "property": "plasma frequency and Fermi velocity", "method": {"name": "r²SCAN", "program": "The DFT code and BoltzTraP2 26.3.1", "known_error": "In our tests on 28 metals, its plasma frequencies missed the measured ones by 13% in the median and were mostly too high, most of all in the magnets Fe and FeSn, at 1.7 and 2.6 times the measured."}, "notes": ["BoltzTraP2 interpolated the bands from 270 irreducible k-points. The sums over the Fermi surface are at 300 K, without spin–orbit coupling, averaged over magnetic domains. The plasma frequency is Drude's, unscreened. All electrons are taken to have one mean free path λ, which isn't calculated. Correlations that make electrons heavier are left out.", "These are the figures of the magnetic order that is given, and can change much with that order."], "values": {"plasma_frequency_eV": 2.32, "rms_fermi_velocity_1e5_m_per_s": 3.74, "resistivity_times_mean_free_path_1e-16_ohm_m2": 37.0, "lowest_plasma_frequency_eV": 1.69, "highest_plasma_frequency_eV": 3.15, "resistivity_times_mean_free_path_along_best_axis_1e-16_ohm_m2": 22.1, "resistivity_times_mean_free_path_along_worst_axis_1e-16_ohm_m2": 68.6}, "structure": {"cell": {"a": 4.195, "b": 4.594, "c": 11.668}, "sites": [["La", "2a", 0, 0, 0], ["La", "2b", 0.5, 0, 0.2868], ["Al", "2a", 0, 0, 0.7078], ["Ge", "2b", 0.5, 0, 0.5731]], "relaxed_in": "r²SCAN", "starting_structure": "a calculated one from the Materials Project"}, "ground_state": {"method": "r²SCAN", "program": "dft", "energy_above_hull_meV_per_atom": 31, "magnetic_order": "antiferromagnetic"}, "notes_on_the_results": {"notes": ["The plasma frequency is 3.15 eV along a, 1.84 along c and 1.69 along b, with a root mean square of 2.32. On their own k-mesh, these sums have 0.41 states per eV and atom at the Fermi level.", "The resistivity times λ is 22.1 × 10⁻¹⁶ Ω m² along a, 46.9 along c and 68.6 along b, with a harmonic mean of 37.0.", "The remaining notes are on the crystal's structure and ground state.", "Each spin is spread over several atoms or lies between them. The spin density's absolute value adds up to 0.90 μB per formula unit, and the moments within atomic spheres, without their signs, to 0.15. The state that counts as parallel spins has a net moment of 1.03 μB per formula unit. DFT often gives a metal weak moments that the real one lacks, so this one's may not be real.", "Another opposed order of its spins, which wasn't relaxed, may lie as low, and would have somewhat different moments and bands."]}, "run_times": {"this_property": ["r²SCAN single point with band energies, 3 runs (8 atoms, 880 k-points, spin-polarised): from 97 s (bands at 98 k-points) to 3.3 min (bands at 320 k-points) on 16 vCPUs (Intel Xeon), summing to 6.9 min.", "BoltzTraP2, band interpolation and Boltzmann transport, 2 runs (8 atoms): 5 s (10 bands, 98 irreducible k-points) and 5 s (12 bands, 270 irreducible k-points) on 16 vCPUs (Intel Xeon).", "Together these used 1.9 vCPU-hours."]}}